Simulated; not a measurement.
{"compound": "Sn(C7H15N2O)2", "formula": "C14H30N4O2Sn", "g_per_mol": 405.1, "ligands_with_charges_guessed_from_their_bond_lengths": {"C7H15N2O": "CN(C)C([O-])=NC(C)(C)C, bound 1 by 1 N and 1 O, 1 by 2 N"}, "crystal": "The start is a measured structure (at 150 K, Michael S.Hill et al., 2013, doi:10.1039/c3cc45676e; COD 7109784). As it's used here, it's in P-1 and is made of molecules, with 2 C14H30N4O2Sn in a primitive cell.", "method": "Plane-wave PAW DFT in VASP 6.6.1, at 520 eV, without spin–orbit coupling. rev-vdW-DF2 relaxed the crystal, with its cell and in its starting symmetry unless a mode at Γ proved clearly unstable, and the free molecule. r²SCAN-D4, r²SCAN+rVV10 and, in all but the dearest crystals, PBE0-D4 are single points on those structures. The compound is taken to stay this crystal and to evaporate whole: melting, other crystal forms, the loss of a ligand and decomposition weren't calculated, so a value doesn't show that it can be sublimed. Each molecule is in a cube that keeps it over 9 Å from its images, with a dipole correction. The crystal's k-mesh is 2×2×2 for its energies, in a primitive cell of 8.7×9.4×11.8 Å, and repeats over at least 10.5 Å for its relaxation. PBE0's exact exchange is cut off at 7 Å in both phases. No larger or smaller molecule was tried in the vapour. Every method shares rev-vdW-DF2's harmonic vibrations. The crystal has no thermal expansion or disorder, which overstates the entropy of sublimation and the pressure. The gas is ideal, with one conformer and any mirror image. Above its melting point the real pressure is the liquid's, which is lower. The vibrations come from finite differences, of 0.015 Å in the gas and 0.015 Å in the crystal, in a cell of 306 atoms at one k-point, with Phonopy and no dipole–dipole correction. Imaginary modes count as real, and none as under 8 cm⁻¹. By our own approximation, each group that can turn has a weak further spring, so that its entropy tends to a free rotor's and doesn't grow without limit.", "known_errors": ["In a check against measurements, rev-vdW-DF2 met our marks for enthalpies and temperatures, but missed our mark for changes between like compounds. They're mostly halides, carbonyls, cyclopentadienyls and β-diketonates, with no amide or alkoxide. Some vibrations, single points and gases' shapes were redone after its first scores.", "On 69 measured crystals the enthalpy's mean error was 13% in rev-vdW-DF2, 13% in r²SCAN-D4, 19% in r²SCAN+rVV10 and 11% in PBE0-D4, with biases of +8%, +3%, +17% and +3%. Part of that is the measurements', as two of one compound differ by 13% on average, in the 39 that have several. In rev-vdW-DF2 the change between 92 like pairs was off by 14 kJ/mol (81% of its mean size), with the right sign in 40 of the 53 changes of 10 kJ/mol or more.", "On 29, the kelvins at which a measured pressure is reached were off by 8%, 12%, 8% and 12%, in that order of methods, and the pressures by a mean 1.0, 1.6, 1.0 and 1.7 powers of ten. For the 16 metal-organics, hypothetical packings included, log10 of the calculated pressure over the measured one averaged +1.2, +1.9, +0.1 and +2.4, and 9 M(acac)3's entropies of sublimation were 12 to 20% too high, which r²SCAN+rVV10's high enthalpies offset.", "Hypothetical packings were off by 24% in 25 enthalpies and 15% in 6 temperatures, in rev-vdW-DF2. The worst temperature, ZrBr4's, was off by -44%.", "A second DFT program, our DFT code, repeated 44 early crystals' static energies on the same structures. It differed by a mean 1.5% in r²SCAN+rVV10, but was always lower in rev-vdW-DF2: by 4 to 7% for compounds with carbon, and by up to 18% for halides.", "In small crystals, 680 eV (six tested) or finer grids (five) moved the static energies by 0.6% at most. Another 3 Å on the least vacuum and the mesh's least repeat (eleven) moved them by up to 0.3%, or 2% in SbI3. A larger cell for the vibrations moved six crystals' entropies by up to 1.6%, and their lowest optical modes by up to 7%, but in 39 whose first cell had forces of over 0.04 eV/Å it moved the entropy by up to 6%, and in 17 of those a low mode by 10 to 58%. ", "For a random 30 early molecules of over 35 atoms, a longer search of the gas's shapes, from another seed, gained at most 0.6 kJ/mol (0.3% of the static energy). "], "spin": {"net_unpaired_electrons": "0", "about": "No other spin of the crystal's own molecule was calculated."}, "sublimation": [{"change": "Sn(C7H15N2O)2, crystal → Sn(C7H15N2O)2, gas", "static_energy_kJ_per_mol": {"rev-vdW-DF2": 125.7, "r²SCAN-D4": 112.4, "r²SCAN+rVV10": 132.2, "PBE0-D4": 107.3, "range": "24.9 kJ/mol, 21% of their mean size"}, "enthalpy_at_298_K_kJ_per_mol": {"rev-vdW-DF2": 120.6, "r²SCAN-D4": 107.4, "r²SCAN+rVV10": 127.1, "PBE0-D4": 102.2, "range": "24.9 kJ/mol, 22% of their mean size"}, "entropy_at_298_K_and_1_bar_J_per_mol_K": 246, "zero_point_change_kJ_per_mol": -4.3}], "vapour_pressure_over_the_crystal": {"°C": [25, 75, 125, 175], "log10_Pa": {"r²SCAN-D4": [-1.0, 1.7, 5.3], "r²SCAN+rVV10": [-4.4, -1.2, 1.1, 3.0], "PBE0-D4": [-0.1, 2.5, 4.4, 5.9]}, "K_at_which_it_is_133_Pa_(1_Torr)": {"rev-vdW-DF2": 402, "r²SCAN-D4": 357, "r²SCAN+rVV10": 424, "PBE0-D4": 340, "range": "84 K, 22% of their mean size"}}, "parts_of_the_first_static_energy_kJ_per_mol": {"parting_the_rigid_molecules_in_rev-vdW-DF2": 135.8, "their_relaxing_in_the_gas_in_rev-vdW-DF2": -10.1, "the_D4_term_of_r²SCAN-D4": 74.0, "the_D4_term_of_PBE0-D4": 119.5}, "in_rev-vdW-DF2": {"mean_bonds_Å": {"measured": {"Sn–O": 2.169, "Sn–N": 2.324}, "relaxed_crystal": {"Sn–O": 2.228, "Sn–N": 2.357}, "gas": {"Sn–O": 2.208, "Sn–N": 2.358}}, "crystal": {"density_g_per_cm3": 1.503, "short_contacts_between_molecules_Å": {"C···H": 2.72, "H···H": 2.17, "O···H": 2.51, "Sn···C": 4.3}, "lowest_optical_modes_at_Γ_cm-1": "35 40 42 45 47 51 55 55 58 60 61 72", "space_group": "P-1", "hall_symbol": "-P 1", "cell_Å_and_degrees": [8.746, 9.428, 11.765, 79.16, 85.524, 69.979], "fractional_sites": "Sn 0.0088 0.2168 0.8865; O 0.5876 0.5458 0.7612; O 0.0798 0.3482 0.7258; N 0.1944 0.2563 0.5602; N 0.1408 0.0953 0.7323; N 0.7609 0.2923 0.8140; N 0.8118 0.4824 0.8852; C 0.1412 0.2298 0.6723; C 0.7060 0.4436 0.8112; C 0.2281 0.3979 0.5147; C 0.1514 0.1860 0.4730; C 0.4093 0.9375 0.6469; C 0.1846 0.8294 0.7015; C 0.3319 0.8821 0.8532; C 0.6744 0.2659 0.6257; C 0.7565 0.0444 0.7901; C 0.4944 0.2569 0.8039; C 0.2636 0.9411 0.7298; C 0.6707 0.2174 0.7580; C 0.7311 0.5015 0.9990; C 0.8481 0.6213 0.8312; H 0.1232 0.4861 0.4676; H 0.3313 0.3734 0.4529; H 0.2588 0.4431 0.5860; H 0.1142 0.0885 0.5146; H 0.2544 0.1467 0.4133; H 0.0484 0.2709 0.4217; H 0.3778 0.9566 0.5555; H 0.5012 0.8225 0.6671; H 0.4633 0.0235 0.6581; H 0.0902 0.8164 0.7663; H 0.2779 0.7156 0.7013; H 0.1279 0.8696 0.6157; H 0.3939 0.9567 0.8763; H 0.4198 0.7651 0.8582; H 0.2332 0.8799 0.9173; H 0.6108 0.3897 0.6009; H 0.6141 0.2046 0.5835; H 0.8013 0.2385 0.5936; H 0.8828 0.0127 0.7573; H 0.7576 0.0073 0.8849; H 0.6931 0.9822 0.7522; H 0.4929 0.2171 0.8982; H 0.4294 0.1986 0.7631; H 0.4287 0.3809 0.7851; H 0.6147 0.5978 0.9899; H 0.8106 0.5255 0.0555; H 0.7072 0.3962 0.0399; H 0.7352 0.7208 0.8151; H 0.9150 0.6017 0.7496; H 0.9243 0.6455 0.8902"}, "gas": {"Sn(C7H15N2O)2": {"search": "The learned potential OrbMol-v2 relaxed 24 shaken starts, with any groups turned, and no other isomer tried. DFT relaxed the shape that it has in the crystal's start, and the potential's lowest. They ended within 0.3 kJ/mol.", "ligand_atoms_at_bonding_distance": "Sn has 3 N and 1 O", "dipole_D": 3.76, "symmetry_within_0.3_Å": {"symmetry_number": 1, "is_chiral": true}, "lowest_modes_cm-1": "25 30 45 60 65 79 82 100 112 125 132 136", "structure_Å": "Sn 0.709 0.437 1.034; O -3.265 1.093 0.760; O 0.353 1.349 -0.945; N 0.721 0.506 -3.032; N 1.154 -0.744 -0.993; N -1.379 -0.264 1.117; N -1.178 1.991 1.460; C 0.763 0.332 -1.667; C -2.089 0.872 1.059; C 0.511 1.854 -3.548; C 0.247 -0.552 -3.909; C 3.174 -1.235 -2.416; C 1.558 -3.084 -1.826; C 2.964 -2.031 -0.071; C -2.397 -1.729 -0.588; C -0.976 -2.641 1.280; C -3.249 -1.746 1.792; C 2.176 -1.749 -1.366; C -2.013 -1.580 0.894; C -1.321 2.253 2.904; C -1.425 3.214 0.681; H -0.562 2.121 -3.576; H 0.913 1.903 -4.572; H 1.034 2.581 -2.918; H 0.106 -1.474 -3.340; H 0.947 -0.741 -4.741; H -0.730 -0.265 -4.341; H 2.721 -1.101 -3.406; H 3.998 -1.958 -2.520; H 3.603 -0.270 -2.101; H 0.800 -3.431 -1.108; H 2.342 -3.855 -1.895; H 1.086 -3.014 -2.816; H 3.463 -1.117 0.287; H 3.731 -2.800 -0.246; H 2.293 -2.391 0.724; H -3.115 -0.947 -0.873; H -2.857 -2.714 -0.771; H -1.498 -1.639 -1.218; H -0.065 -2.527 0.674; H -0.707 -2.551 2.345; H -1.378 -3.652 1.110; H -2.973 -1.603 2.850; H -3.656 -2.764 1.679; H -4.029 -1.020 1.531; H -2.337 2.619 3.141; H -0.585 3.012 3.209; H -1.134 1.327 3.467; H -2.437 3.609 0.879; H -1.322 2.988 -0.386; H -0.675 3.967 0.964"}}}, "run_times": ["r²SCAN single point on a molecule, to choose its spin, in VASP (51 atoms): 59 s on 16 vCPUs (Intel Xeon).", "rev-vdW-DF2 relaxation of a crystal and its cell in VASP (102 atoms): 1,153 s on 16 vCPUs (AMD EPYC).", "rev-vdW-DF2 force constants of a crystal by finite differences in VASP, 17 runs (306 atoms): 2,116 to 4,677 s each on 32 vCPUs (AMD EPYC, Intel Xeon).", "phonons and free energies from the force constants, in Phonopy (102 atoms): 4 s on 4 vCPUs (Intel Xeon).", "single points on a crystal, up to r²SCAN+rVV10, in VASP (102 atoms): 556 s on 16 vCPUs (AMD EPYC).", "single points on a crystal, up to PBE0, in VASP (102 atoms): 5,415 s on 16 vCPUs (Intel Xeon).", "rev-vdW-DF2 single point on a molecule in its crystal's shape, in VASP (51 atoms): 220 s on 16 vCPUs (AMD EPYC).", "a search of a molecule's shapes, with the learned potential OrbMol-v2 (51 atoms): 154 s on 8 vCPUs (AMD EPYC).", "rev-vdW-DF2 relaxation of a molecule in VASP, 2 runs (51 atoms): 1,016 to 1,030 s each on 16 vCPUs (AMD EPYC, Intel Xeon).", "rev-vdW-DF2 force constants of a molecule by finite differences in VASP, 9 runs (51 atoms): 2,200 to 3,812 s each on 16 vCPUs (AMD EPYC, Intel Xeon).", "single points on a molecule, up to r²SCAN+rVV10, in VASP (51 atoms): 506 s on 16 vCPUs (AMD EPYC).", "single points on a molecule, up to PBE0, in VASP (51 atoms): 725 s on 16 vCPUs (AMD EPYC)."]}